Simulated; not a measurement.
{"material": "AlN with Ca on 25% of the cation sites and Hf on 25% of the cation sites, stress-free", "wanted": "its permittivity, stiffness and piezoelectric constants", "series": ["AlN with 12 X on cation sites and 12 Hf on cation sites, in a cell of 48 formula units, stress-free: the element X changes", "AlN with 12 Ca on cation sites and 12 X on cation sites, in a cell of 48 formula units, stress-free: the element X changes", "AlN with n Ca on cation sites and n Hf on cation sites, in a cell of 48 formula units, stress-free: the number n changes"], "method": "Plane-wave PAW DFT in our DFT code, at 0 K, in a neutral periodic cell of 48 formula units, Al24Ca12Hf12N48, with a smooth cutoff centred at 570 eV (510 in HSE06). Structures were searched with the learned potential PET-MAD, and relaxed on the forces of r²SCAN+rVV10. The cations are in one fixed quasi-random arrangement. The cell's a and c are relaxed, and it keeps its hexagonal shape. Values in r²SCAN, PBEsol, LDA and HSE06 are each relaxed again in that functional, on its own lattice. Gaps are between the last filled and the first empty level on four k-points that include Γ, after a search for lower electronic states. Optical permittivities and Born charges are by perturbation theory, on k-points that our DFT code refines. The ions' harmonic response, the stiffness and the Berry phases are by finite differences on the k-point (¼, ¼, ¼), and in HSE06 on those four points.", "definitions": "Permittivities are relative and at fixed strain, stiffnesses are at fixed field, and piezoelectric constants are the proper ones. All are those of one domain, with no part from moving walls, hopping defects or a change of phase. Axis 3 is c, from a cation to the anion that it bonds along c, and the tensors are averaged about it. d33f = e33/C33 and e31f = e31 − e33·C13/C33 are a clamped film's, kt² = e33²/(e33² + ε₀·ε33·C33), and the sound speed is the longitudinal one at open circuit. The effective polar frequency is that at which one vibration with all the Born charges' strength would give the ions' part of the permittivity. The shifts are means along axis 3, for a field or a strain along it, and linearity is tested only there. Coordinations are Hoppe's effective ones.", "known_errors": ["Mean errors of r²SCAN+rVV10 against measurements at room temperature, with marks that were set beforehand: undoped wurtzites' stiffness, 5% on 15 values (mark 10%); undoped wurtzites' piezoelectric constants, 17% on 6 values (mark 20%); undoped wurtzites' static permittivity, 8% on 5 values (mark 15%); AlScN's stiffness, 5% on 14 values (mark 10%) and 8% on 6 changes with doping (mark 50%); AlScN's piezoelectric constants e, 10% on 11 values (mark 20%) and 22% on 2 changes with doping (mark 50%); AlScN's piezoelectric constants d, 13% on 7 values (mark 30%); d33 in wurtzite alloys other than AlScN, 57% on 4 values (mark 30%), which misses; their gain in d33, 37% on 6 changes with doping (mark 50%); AlN alloys' coupling, 36% on 7 values (mark 30%) and 65% on 2 changes with doping (mark 50%), which misses; AlN alloys' sound speed, 6% on 5 values (mark 7%) and 20% on 3 changes with doping (mark 50%); AlN alloys' static permittivity, 19% on 8 values (mark 20%); wurtzites' optical permittivity, 12% on 11 values (mark 10%) and 37% on 5 changes with doping (mark 50%), which misses.", "For AlN and its alloys alone, the sizes were off by these amounts: static permittivity −35 to +15% (9 values); constants e −13 to +24% (14 values); constants d −22 to +28% (9 values); coupling −4 to +94% (7 values); stiffness −16 to +14% (19 values); optical permittivity −6 to −3% (3 values).", "Most alloys' measured values are films' or resonators', and laboratories differ by up to about half, so that error may not all be the method's. Strained films, GaN's piezoelectric constants and hosts other than AlN, GaN and ZnO weren't checked against measurements.", "Against denser k-meshes, in three alloys, the semilocal permittivities, stiffnesses and e33 moved by 0.2% at most, and the shears' e by under 2%.", "In 8 polar cells VASP, along our DFT code's patterns of shifts, differed on average by 12.6% in the ions' part of ε33, 1.2% in e33 and 0.3% in C33.", "In 12 nitride alloys, the standard deviation between two or three quasi-random arrangements was 0 to 8% in e33, 1 to 12% in d33f and 0 to 5% in ε33."], "phases": {"wurtzite": {"static_permittivity_33": {"r²SCAN+rVV10": 14.22, "r²SCAN": 13.94, "PBEsol": 15.21, "LDA": 15.57, "HSE06": 14.26}, "static_permittivity_11": {"r²SCAN+rVV10": 10.41, "r²SCAN": 10.38, "PBEsol": 10.96, "LDA": 10.85, "HSE06": 10.23}, "optical_permittivity_33": {"r²SCAN+rVV10": 5.4, "r²SCAN": 5.35, "PBEsol": 5.96, "LDA": 5.96, "HSE06": 5.1}, "optical_permittivity_11": {"r²SCAN+rVV10": 5.19, "r²SCAN": 5.15, "PBEsol": 5.68, "LDA": 5.68, "HSE06": 4.9}, "e33_C_per_m2": {"r²SCAN+rVV10": 2.58, "r²SCAN": 2.38, "PBEsol": 2.68, "LDA": 3.0, "HSE06": 2.57}, "e31_C_per_m2": {"r²SCAN+rVV10": -0.6, "r²SCAN": -0.61, "PBEsol": -0.63, "LDA": -0.61, "HSE06": -0.59}, "e15_C_per_m2": {"r²SCAN+rVV10": -0.29, "r²SCAN": -0.27, "PBEsol": -0.29, "LDA": -0.3, "HSE06": -0.26}, "d33_pm_per_V": {"r²SCAN+rVV10": 35.3, "r²SCAN": 30.4, "PBEsol": 45.6, "LDA": 55.0, "HSE06": 35.4}, "d31_pm_per_V": {"r²SCAN+rVV10": -12.3, "r²SCAN": -10.9, "PBEsol": -15.9, "LDA": -18.6, "HSE06": -12.2}, "d15_pm_per_V": {"r²SCAN+rVV10": -3.7, "r²SCAN": -3.5, "PBEsol": -3.9, "LDA": -3.9, "HSE06": -3.3}, "d33f_pm_per_V": {"r²SCAN+rVV10": 17.38, "r²SCAN": 15.23, "PBEsol": 19.96, "LDA": 22.79, "HSE06": 17.52}, "e31f_C_per_m2": {"r²SCAN+rVV10": -2.49, "r²SCAN": -2.26, "PBEsol": -2.79, "LDA": -3.2, "HSE06": -2.47}, "thickness_coupling_kt2_percent": {"r²SCAN+rVV10": 26.3, "r²SCAN": 22.7, "PBEsol": 28.5, "LDA": 33.1, "HSE06": 26.3}, "C33_GPa": {"r²SCAN+rVV10": 149, "r²SCAN": 156, "PBEsol": 134, "LDA": 132, "HSE06": 147}, "C11_GPa": {"r²SCAN+rVV10": 229, "r²SCAN": 230, "PBEsol": 221, "LDA": 230, "HSE06": 230}, "C12_GPa": {"r²SCAN+rVV10": 132, "r²SCAN": 129, "PBEsol": 129, "LDA": 138, "HSE06": 129}, "C13_GPa": {"r²SCAN+rVV10": 109, "r²SCAN": 108, "PBEsol": 108, "LDA": 114, "HSE06": 107}, "C44_GPa": {"r²SCAN+rVV10": 78, "r²SCAN": 77, "PBEsol": 74, "LDA": 78, "HSE06": 79}, "sound_speed_along_c_km_per_s": {"r²SCAN+rVV10": 6.19, "r²SCAN": 6.22, "PBEsol": 5.98, "LDA": 6.03, "HSE06": 6.18}, "gap_eV": {"r²SCAN+rVV10": 1.97, "r²SCAN": 2.03, "PBEsol": 1.63, "LDA": 1.53, "HSE06": 2.77}, "lattice_constants_A": {"r²SCAN+rVV10": [3.415, 5.144], "r²SCAN": [3.417, 5.172], "PBEsol": [3.419, 5.127], "LDA": [3.396, 5.053], "HSE06": [3.421, 5.154]}, "what_explains_them_in_r²SCAN+rVV10": {"c_over_a": 1.506, "mean_u": 0.4002, "least_and_most_buckling_of_a_column_A": [0.12, 0.76], "volume_per_cation_site_A3": 25.97, "density_g_per_cm3": 5.252, "by_element": {"Al": {"coordination": 3.9, "bond_A": 1.916, "bader_charge_e": 2.48, "born_charge_11_33_e": [2.67, 2.79], "shift_against_N_pm_per_MV_per_cm": 0.35, "shift_against_N_pm_per_percent_of_strain": 0.98}, "Ca": {"coordination": 4.1, "bond_A": 2.317, "bader_charge_e": 1.44, "born_charge_11_33_e": [2.19, 2.25], "shift_against_N_pm_per_MV_per_cm": 0.57, "shift_against_N_pm_per_percent_of_strain": 2.23}, "Hf": {"coordination": 3.9, "bond_A": 2.05, "bader_charge_e": 2.29, "born_charge_11_33_e": [3.5, 3.79], "shift_against_N_pm_per_MV_per_cm": 0.46, "shift_against_N_pm_per_percent_of_strain": 2.34}, "N": {"coordination": 3.3, "bond_A": 1.975, "bader_charge_e": -2.17, "born_charge_11_33_e": [-2.76, -2.91]}}, "largest_shear_stress_that_the_held_shape_leaves_GPa": 2.6, "effective_polar_frequency_11_33_per_cm": [522, 421], "ions'_part_of_the_permittivity_33": {"linear": 8.82, "between fields of ±1 MV/cm": 8.82}, "with_the_ions_clamped": {"e33_C_per_m2": -0.47, "C33_GPa": 331}, "ions'_part_of_e33_C_per_m2": {"linear": 3.05, "between strains of ±0.5%": 3.05}}}}, "changes": {"from": "AlN, stress-free", "the wurtzite phase's static permittivity along c": {"r²SCAN+rVV10": 5.07, "r²SCAN": 4.77, "PBEsol": 5.42, "LDA": 6.04, "HSE06": 5.11, "methods_agree_on_the_sign": "yes"}, "the wurtzite phase's e33, in C/m²": {"r²SCAN+rVV10": 1.07, "r²SCAN": 0.92, "PBEsol": 1.09, "LDA": 1.36, "HSE06": 1.04, "methods_agree_on_the_sign": "yes"}, "the wurtzite phase's d33 with its plane clamped, in pm/V": {"r²SCAN+rVV10": 13.46, "r²SCAN": 11.42, "PBEsol": 15.48, "LDA": 18.36, "HSE06": 13.5, "methods_agree_on_the_sign": "yes"}, "the wurtzite phase's thickness coupling kt², in %": {"r²SCAN+rVV10": 19.5, "r²SCAN": 16.3, "PBEsol": 20.9, "LDA": 25.2, "HSE06": 19.2, "methods_agree_on_the_sign": "yes"}, "the wurtzite phase's C33, in GPa": {"r²SCAN+rVV10": -235, "r²SCAN": -228, "PBEsol": -220, "LDA": -239, "HSE06": -234, "methods_agree_on_the_sign": "yes"}}, "r²SCAN+rVV10_structure_of_the_wurtzite_phase": {"cell_A": [[10.244, 0.0, 0.0], [0.0, 11.829, 0.0], [0.0, 0.0, 10.288]], "fractional_positions": {"Al": "0.9974 0.0028 0.0018; 0.1651 0.2403 0.9968; 0.9962 0.0163 0.5016; 0.1438 0.2591 0.5075; 0.9885 0.1772 0.7517; 0.1439 0.4066 0.7482; 0.9837 0.6582 0.2642; 0.9862 0.4940 0.5167; 0.9919 0.6568 0.7410; 0.3388 0.1801 0.2643; 0.5066 0.4155 0.2667; 0.5073 0.2574 0.5058; 0.5178 0.9256 0.2703; 0.5190 0.9184 0.7538; 0.8291 0.2495 0.9853; 0.6761 0.0013 0.5047; 0.8374 0.2467 0.5145; 0.6707 0.1693 0.7448; 0.8267 0.4124 0.7472; 0.6678 0.4920 0.9988; 0.8348 0.9119 0.2733; 0.6782 0.4944 0.5128; 0.8339 0.7419 0.5066; 0.6860 0.6568 0.7550", "Ca": "0.9918 0.1628 0.2309; 0.1591 0.4054 0.2372; 0.1665 0.9406 0.2357; 0.1564 0.9222 0.7492; 0.3533 0.0097 0.9888; 0.3432 0.0098 0.4916; 0.3302 0.1718 0.7240; 0.5075 0.4173 0.7398; 0.3248 0.4851 0.9958; 0.3219 0.6704 0.7482; 0.7032 0.0029 0.0023; 0.8431 0.7614 0.9950", "Hf": "0.9842 0.4959 0.9807; 0.1547 0.7516 0.0178; 0.1456 0.7519 0.4886; 0.5056 0.2566 0.0011; 0.5143 0.7470 0.9948; 0.3376 0.6666 0.2505; 0.3194 0.4806 0.4956; 0.5144 0.7489 0.5152; 0.6590 0.1588 0.2570; 0.8230 0.4126 0.2526; 0.6726 0.6648 0.2537; 0.8415 0.9204 0.7202", "N": "0.9567 0.9837 0.1766; 0.1898 0.2256 0.1768; 0.9907 0.1741 0.4528; 0.1354 0.4186 0.4581; 0.9844 0.0323 0.6789; 0.1282 0.2611 0.6888; 0.9942 0.1670 0.9476; 0.1342 0.3953 0.9422; 0.9684 0.5135 0.1826; 0.1486 0.7240 0.2215; 0.9768 0.6497 0.4482; 0.1369 0.9196 0.4606; 0.9867 0.4951 0.7059; 0.1309 0.7378 0.6783; 0.0158 0.6586 0.9241; 0.1549 0.9179 0.9878; 0.3827 0.0246 0.2413; 0.4983 0.2622 0.2116; 0.3272 0.2192 0.4517; 0.5225 0.4174 0.4556; 0.3608 0.9762 0.7149; 0.5293 0.2403 0.6783; 0.3330 0.2011 0.9412; 0.5199 0.4184 0.9605; 0.3565 0.5014 0.2389; 0.5102 0.7625 0.2064; 0.3350 0.6676 0.4591; 0.5376 0.9061 0.4523; 0.2989 0.4821 0.6900; 0.5376 0.7487 0.7088; 0.3305 0.6814 0.9869; 0.5339 0.9007 0.9350; 0.6776 0.9880 0.2295; 0.8050 0.2569 0.1737; 0.6767 0.1658 0.4524; 0.8309 0.4105 0.4546; 0.6684 0.0084 0.6915; 0.8288 0.2552 0.6989; 0.6739 0.1812 0.9308; 0.8168 0.4080 0.9376; 0.6582 0.4960 0.1952; 0.8375 0.7508 0.2264; 0.6773 0.6553 0.4521; 0.8365 0.9118 0.4660; 0.6957 0.5101 0.6889; 0.8363 0.7354 0.6926; 0.6707 0.6434 0.9452; 0.8749 0.9272 0.9052"}}, "run_times": ["one phase's search with PET-MAD, and its r²SCAN+rVV10 relaxations in our DFT code, 2 runs (96 atoms): 170 to 223 s each on 8 vCPUs (AMD EPYC).", "r²SCAN+rVV10 relaxations and responses to fields and strains, for 1 phase, in our DFT code (96 atoms): 1,564 s on 16 vCPUs (AMD EPYC).", "the phases relaxed again in r²SCAN, in our DFT code, with steps from PET-MAD (96 atoms): 71 s on 8 vCPUs (AMD EPYC).", "r²SCAN relaxations and responses to fields and strains, for 1 phase, in our DFT code (96 atoms): 1,160 s on 16 vCPUs (Intel Xeon).", "the phases relaxed again in PBEsol, in our DFT code, with steps from PET-MAD (96 atoms): 69 s on 8 vCPUs (Intel Xeon).", "PBEsol relaxations and responses to fields and strains, for 1 phase, in our DFT code (96 atoms): 963 s on 16 vCPUs (Intel Xeon).", "the phases relaxed again in LDA, in our DFT code, with steps from PET-MAD (96 atoms): 75 s on 8 vCPUs (AMD EPYC).", "LDA relaxations and responses to fields and strains, for 1 phase, in our DFT code (96 atoms): 1,871 s on 16 vCPUs (Intel Xeon).", "HSE06 relaxations and responses to fields and strains, for 1 phase, in our DFT code (96 atoms): 220 s on one H200."]}